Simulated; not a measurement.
{"material": "amorphous Si₅₇H₄₃ at 1.873 g/cm³", "nominal_atomic_percent": {"H": 43.0, "Si": 57.0}, "how_its_cells_were_made": "Learned potentials (NEPs) cooled 6 melts of about 144 atoms (starting temperature 2000 to 2300 K) at 4.4 to 300 K/ps, at the stated density. Of several coolings of each, the amorphous one of lowest energy was annealed by the learned potential PET-MAD. The amorphous ones were 6 from NEP89. VASP, in r²SCAN+rVV10 without spin, then relaxed each glass's atoms at 0 K. Springs hindered gas molecules from forming while it was hot. The density is an input. So fast a quench leaves far more dangling bonds than a real film has, and the composition may really crystallise or unmix.", "cell": "Number 6 of 6. One cell's values scatter about the glass's.", "atoms_in_the_cell": {"H": 62, "Si": 82}, "structure": {"method": "A learned potential's quench, last relaxed in r²SCAN+rVV10 by our DFT code.", "cubic_cell_side_angstrom": 12.8, "positions_angstrom": {"H": [[1.73, 1.9, 9.2], [3.99, 5.49, 3.18], [2.02, 3.53, 10.97], [7.95, 11.07, 4.05], [5.16, 11.38, 6.3], [5.41, 6.2, 11.06], [7.47, 1.35, 6.74], [8.24, 3.79, 10.84], [9.36, 9.06, 12.53], [7.7, 3.47, 6.8], [12.46, 4.3, 7.93], [2.28, 4.05, 5.79], [3.32, 2.03, 7.45], [1.15, 1.85, 11.62], [8.22, 11.95, 7.32], [10.46, 12.3, 7.75], [12.64, 4.36, 11.68], [1.07, 8.65, 2.81], [5.65, 4.72, 6.32], [0.81, 3.19, 4.13], [12.49, 7.25, 11.88], [1.69, 7.79, 9.59], [5.54, 6.52, 4.72], [11.58, 5.3, 3.24], [4.85, 9.79, 7.99], [1.7, 6.73, 7.06], [4.08, 0.48, 5.99], [4.6, 5.65, 8.88], [12.23, 8.61, 9.65], [0.17, 6.37, 9.15], [3.11, 5.49, 10.13], [1.24, 12.62, 10.42], [7.05, 5.71, 10.17], [7.24, 10.28, 8.07], [7.63, 8.38, 9.62], [3.54, 5.9, 5.78], [0.88, 5.67, 10.77], [5.01, 0.25, 7.68], [0.89, 0.96, 5.14], [4.35, 1.84, 1.38], [6.82, 9.79, 5.75], [10.63, 4.78, 9.62], [4.62, 4.42, 10.78], [11.23, 3.24, 4.38], [0.35, 4.61, 1.51], [8.58, 12.12, 10.01], [2.32, 6.99, 4.03], [7.82, 1.66, 10.39], [9.13, 7.21, 2.18], [6.94, 12.32, 5.33], [2.66, 10.93, 11.46], [6.84, 0.72, 9.09], [12.59, 2.01, 9.98], [5.74, 3.45, 4.92], [0.38, 10.39, 11.03], [1.98, 12.66, 12.71], [2.35, 2.21, 0.53], [10.85, 9.85, 10.85], [10.8, 10.45, 9.18], [5.9, 11.51, 11.42], [9.02, 0.93, 8.59], [2.27, 3.32, 2.55]], "Si": [[11.23, 1.87, 6.65], [8.3, 11.22, 2.62], [7.55, 9.33, 6.97], [8.24, 10.0, 12.24], [8.5, 3.91, 7.98], [3.17, 10.5, 10.13], [1.66, 2.16, 1.84], [11.96, 4.08, 6.52], [11.07, 7.42, 6.92], [4.2, 1.17, 10.79], [8.61, 7.56, 3.55], [11.81, 7.29, 9.11], [0.44, 11.2, 7.13], [12.38, 7.94, 5.03], [5.49, 0.13, 9.07], [11.78, 9.48, 0.9], [5.45, 12.8, 12.34], [0.41, 0.69, 6.53], [8.02, 0.08, 6.19], [7.99, 5.92, 9.03], [10.07, 6.09, 10.11], [1.95, 0.64, 11.43], [4.51, 7.09, 8.49], [3.04, 8.2, 10.05], [3.1, 7.03, 6.63], [6.28, 6.46, 1.22], [7.54, 0.93, 12.68], [11.45, 3.68, 12.22], [3.43, 7.91, 12.36], [5.64, 7.35, 11.97], [8.58, 0.59, 1.89], [2.68, 5.88, 0.41], [5.38, 3.18, 11.05], [11.05, 3.92, 3.07], [10.45, 10.38, 2.61], [4.29, 0.74, 4.55], [7.38, 3.0, 9.88], [0.97, 6.37, 3.93], [4.09, 10.56, 6.91], [10.36, 8.88, 4.31], [6.87, 10.08, 1.28], [5.47, 10.79, 10.02], [3.15, 9.03, 5.42], [8.09, 4.98, 0.85], [2.42, 0.29, 3.18], [4.32, 9.25, 3.37], [4.36, 11.64, 3.25], [11.79, 7.14, 0.4], [5.93, 2.29, 4.01], [2.14, 5.0, 11.12], [1.03, 9.88, 1.95], [9.94, 2.09, 8.58], [9.89, 0.83, 4.98], [8.49, 5.57, 4.74], [11.23, 1.96, 10.58], [6.71, 7.26, 7.59], [6.8, 3.14, 0.11], [0.95, 9.88, 5.28], [11.04, 12.77, 11.93], [0.99, 4.31, 5.09], [11.85, 10.59, 11.66], [11.35, 12.35, 3.41], [3.24, 9.58, 1.19], [8.84, 12.18, 11.48], [6.84, 8.98, 10.73], [6.4, 5.87, 5.75], [9.84, 9.37, 6.53], [10.03, 5.38, 6.49], [8.76, 4.12, 2.94], [2.19, 1.21, 7.96], [6.48, 8.29, 2.71], [5.28, 2.92, 1.85], [0.69, 6.06, 1.62], [2.46, 11.66, 8.23], [10.07, 5.61, 12.45], [10.9, 0.68, 1.4], [8.24, 1.98, 3.66], [4.42, 5.11, 1.8], [12.1, 2.66, 1.44], [4.86, 11.25, 1.08], [11.02, 10.92, 7.8], [0.76, 11.54, 3.62]]}}, "density": {"method": "It's an input.", "g_per_cm3": 1.87}, "pressure": {"method": "The static pressure at that density, in r²SCAN+rVV10 by our DFT code.", "known_error": "It was within 1.5 GPa of VASP's in 19 films. It depends on the quench, and isn't a prediction of a deposited film's stress.", "gpa": 2.2}, "thermal_conductivity": {"method": "Calculated by the harmonic theory of Allen and Feldman, in r²SCAN+rVV10 without spin, by our plane-wave PAW DFT code. That relaxed the cell's atoms again at its volume, to 0.003 eV/Å, and found its force constants by perturbation theory, at 500 eV and the k-point (¼, ¼, ¼). They were interpolated to 4×4×4 wavevectors. The long-ranged forces of the Born charges are left out in this cell, where the filled and empty levels at that k-point, which may be a defect's, lie within 0.5 eV, and the levels there are smeared by 0.05 eV. A mode's diffusivity sums its couplings to the others by the heat flux, and we gave that sum's delta function a Gaussian's standard deviation of 1.1 meV, which is four spacings of the lower half of the modes. The modes have Bose–Einstein statistics, and the structure is frozen at every temperature. Anharmonicity, the long free paths of sound waves, any electrons' heat and a film's interfaces are left out.", "known_error": "It failed its check, and can read far too low. For 17 films of silicon nitride, silicon and carbon at room temperature, it gave a median 0.7 of the measured value, and 0.4 to 1.0 for eight in ten. It told them apart no better than one constant does. Hydrogenated silicon came out at a third of the measured value, and a bulk diamond-like carbon at under a tenth. Three carbon films read 0.8 to 1.5 at room temperature, and 0.4 to 0.9 at 100 K.", "at_300_k_w_per_m_k": 0.498, "along_x_y_and_z_at_300_k_w_per_m_k": [0.513, 0.516, 0.466], "by_temperature_w_per_m_k": {"100 K": 0.307, "150 K": 0.388, "200 K": 0.44, "250 K": 0.475, "300 K": 0.498, "400 K": 0.527, "500 K": 0.542, "600 K": 0.551}}, "run_times": ["r²SCAN+rVV10 relaxation, perturbation theory and Allen–Feldman sums in our DFT code (144 atoms): 2,599 s on 16 vCPUs (AMD EPYC)."]}